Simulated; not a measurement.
{"formula": "Nd2Sb", "space_group": "I4/mmm", "property": "electric field gradients and quadrupole couplings", "method": {"name": "r²SCAN+rVV10", "program": "our DFT code", "known_error": "These runs use our DFT code's usual PAW data, as the ground state did."}, "notes": ["The gradients are for atoms at rest. Vzz is the tensor's principal value of largest size. A coupling is the size of eQVzz/h, for the isotope's tabulated quadrupole moment Q (Stone, IAEA, INDC(NDS)-0833, 2021). A site's number counts its element's sites in the structure's order.", "Spin–orbit coupling is left out, which can move the gradients at and beside Sb. In our tests it moved some heavy elements' by next to nothing, and Bi's in Bi₂Se₃ by over half.", "The gradients are those of the magnetic state, whose order, uneven filling of the orbitals or slight distortion can give a site a gradient or an asymmetry that the structure's symmetry forbids. Where it makes a site's atoms differ, the largest is given. An NQR line leaves out the hyperfine field of that order, which would split it.", "In our tests on five metals of lanthanides with 4f in the core, each relaxed in both codes, our DFT code's and VASP's gradients at atoms other than the lanthanide and Pt differed by up to a quarter, and small ones and their asymmetries by more.", "Any hyperfine field from the 4f moments of Nd is left out.", "The remaining notes are on the crystal's structure and ground state.", "Nd is calculated as trivalent, with its 4f electrons held in the core, so their moment and levels are left out. Its PAW file is pslibrary's, regenerated with an added f projector that was set by agreement with VASP.", "The ground state's values with spin–orbit coupling are our DFT code's without it, plus the changes that VASP finds in r²SCAN, since our DFT code can't add it with our PAW files that hold 4f electrons in the core."], "caution": "The crystal's structure or ground state is in some doubt; see the notes after the results.", "structure": {"cell": {"a": 4.538, "c": 17.75}, "sites": [["Nd", "4c", 0, 0.5, 0], ["Nd", "4e", 0, 0, 0.18], ["Sb", "4e", 0, 0, 0.3621]], "relaxed_in": "r²SCAN+rVV10", "starting_structure": "a measured one from the Crystallography Open Database"}, "values": {"sites": {"Nd1": {"Vzz_1e21_V_per_m2": null}, "Nd2": {"Vzz_1e21_V_per_m2": null}, "Sb": {"Vzz_1e21_V_per_m2": 0.39, "asymmetry": 0.0, "Vzz_axis": "along c (towards a neighbouring Nd)", "isotope": "121Sb", "quadrupole_coupling_size_MHz": 5.18, "highest_NQR_line_MHz": 1.55}}}, "ground_state": {"method": "r²SCAN+rVV10", "program": "our DFT code", "energy_above_hull_meV_per_atom": 0, "magnetic_order_without_4f_moments": "ferromagnetic"}, "notes_on_the_results": {"notes": ["In 10²¹ V/m², Vzz comes out as −18.4 (asymmetry 0.60) at Nd1 and −4.83 (asymmetry 0.00) at Nd2. That isn't given as a value, since the 4f electrons are frozen as a round shell, which leaves out their own gradient.", "The remaining notes are on the crystal's structure and ground state.", "DFT often gives a metal weak moments, outside its 4f shells, that the real one lacks, so this one's may not be real."]}, "run_times": {"this_property": ["Our DFT code, r²SCAN+rVV10 single point with electric field gradients (6 atoms, 2,352 k-points, spin-polarised): 7.7 min on 4 vCPUs (Intel Xeon).", "Our DFT code, r²SCAN+rVV10 single point with electric field gradients on a coarser k-mesh as a check (6 atoms, 1,125 k-points, spin-polarised): 76 s on 4 vCPUs (Intel Xeon).", "Together these used 36 vCPU-minutes."]}}